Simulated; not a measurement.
{"formula": "Y2Rh5SnSi2", "space_group": "P4/mbm", "property": "relaxed structure and formation energy", "method": {"name": "r²SCAN", "program": "dft", "known_error": "On alloys and other crystals with few anions or none in our tests, it missed measured formation enthalpies by 0.05 eV per atom and volumes by 1.5% on average. Its competing phases and elements may have used any of our builds. Put on one zero, their energies agreed within 0.13 meV per atom in nine of ten, but about one magnetic run in fifty ended in another state."}, "notes": ["A learned potential took the relaxation's first steps, and DFT finished it. No distortion of lower symmetry was looked for, except any that an order of spins or orbitals brings, so the crystal may be unstable against one.", "The values with spin–orbit coupling rest on a further run, with no atom moved. All the others leave it out.", "The hull is built from a list of measured and predicted phases of these elements, in the same method. Most of those were relaxed by a learned potential and then loosely by DFT, which in a few left the potential's cell as it was.", "In our tests the cohesive energies of 22 transition metals missed by 0.4 eV per atom on average, and a compound carries its elements' errors in proportion.", "The states at the Fermi level are averaged over about 0.1 eV.", "A label such as Rh1 counts that element's sites, in the structure's order.", "The formation energy is relative to hcp Y (ferromagnetic in r²SCAN, unlike the real metal; the moments lower that metal by about 40 meV per Y atom), fcc Rh, grey Sn and diamond Si.", "Our list of phases has no other structure of this formula, so none was compared.", "r²SCAN puts grey tin, the reference for Sn, about 0.1 eV per atom too far below white tin, the metal (against the real difference in Mehl et al., arXiv:2010.07168). So a metal's formation energy can be about 0.1 eV too high for each Sn atom, as our fit to measured intermetallics also finds, with a wide scatter. That changes its energy above the hull only where elemental Sn is a competing phase."], "values": {"formation_energy_eV_per_atom": -0.993, "energy_above_hull_meV_per_atom": 32, "cohesive_energy_eV_per_atom": 5.8, "band_gap_eV": 0.0, "states_at_fermi_level_per_eV_per_atom": 0.44, "unenhanced_sommerfeld_coefficient_mJ_per_K2_per_mol_of_atoms": 1.04, "density_g_per_cm3": 8.64, "volume_Å3_per_atom": 16.67, "magnetic_order": "none", "formation_energy_with_spin_orbit_eV_per_atom": -0.99, "band_gap_with_spin_orbit_eV": 0.0, "states_at_fermi_level_with_spin_orbit_per_eV_per_atom": 0.44, "dimensions_of_bonding": 3, "is_polar": false, "nearest_neighbours_Å": {"Rh–Si": 2.41, "Y–Si": 2.8, "Rh–Sn": 2.84}, "neighbours": {"Y": "3 Si (1 at 2.80 and 2 at 2.95 Å), 10 Rh (2 at 3.00, 4 at 3.06 and 4 at 3.14 Å) and 2 Y at 3.51 Å", "Rh1": "4 Si at 2.42 Å, 4 Rh at 2.83 Å and 4 Y at 3.00 Å", "Rh2": "2 Si at 2.41 Å (94° apart), 4 Rh (1 at 2.83, 1 at 2.93 and 2 at 3.15 Å), 2 Sn at 2.84 Å and 4 Y (2 at 3.06 and 2 at 3.14 Å)", "Sn": "8 Rh at 2.84 Å [cube]", "Si": "6 Rh (4 at 2.41 and 2 at 2.42 Å) and 3 Y (1 at 2.80 and 2 at 2.95 Å)"}, "shortest_distances_of_other_pairs_Å": {"Si–Si": 3.33, "Sn–Sn": 3.51, "Y–Sn": 3.59, "Sn–Si": 3.88}, "lowest_mixture_of_other_formulas": [{"formula": "Y3Rh9Sn3Si2", "space_group": "P-62m", "share_of_atoms": 0.425, "formation_energy_eV_per_atom": -0.929, "structure_is_by_analogy": true}, {"formula": "YRh3Si2", "space_group": "Imma", "share_of_atoms": 0.3, "formation_energy_eV_per_atom": -1.132, "structure_is_from": "the Materials Project"}, {"formula": "YRh2Si", "space_group": "Cmcm", "share_of_atoms": 0.2, "formation_energy_eV_per_atom": -1.097, "structure_is_by_analogy": true}, {"formula": "YRhSn", "space_group": "P-62m", "share_of_atoms": 0.075, "formation_energy_eV_per_atom": -0.951, "structure_is_from": "the Materials Project"}], "energy_above_that_mixture_meV_per_atom": 32}, "structure": {"cell": {"a": 9.745, "c": 3.51}, "sites": [["Y", "4g", 0.1764, 0.6764, 0], ["Rh", "2c", 0, 0.5, 0.5], ["Rh", "8j", 0.0695, 0.218, 0.5], ["Sn", "2a", 0, 0, 0], ["Si", "4g", 0.3792, 0.8792, 0]], "relaxed_in": "r²SCAN", "before_relaxation": {"source": "a calculated one from the Alexandria database", "space_group": "P4/mbm", "cell": {"a": 9.79, "c": 3.548}, "sites": [["Y", "4g", 0.1762, 0.6762, 0], ["Rh", "2c", 0, 0.5, 0.5], ["Rh", "8j", 0.0695, 0.2174, 0.5], ["Sn", "2a", 0, 0, 0], ["Si", "4g", 0.3789, 0.8789, 0]]}}, "notes_on_the_results": {"notes": ["No lower state came from starting with parallel spins."]}, "run_times": {"relaxation_and_ground_state": ["The learned potential PET-MAD, first guess at the structure, which DFT may not use (20 atoms): 13 s on 4 vCPUs (AMD EPYC).", "r²SCAN single point, 4 runs (20 atoms): from 19 s (90 k-points, light settings) to 38 s (90 k-points, spin-polarised, light settings) on 4 vCPUs (Intel Xeon), summing to 2.1 min.", "r²SCAN single point (20 atoms, 252 k-points): 16 s on 16 vCPUs (Intel Xeon).", "r²SCAN relaxation, 2 runs (20 atoms): 18 s (112 k-points, 5 steps) and 28 s (252 k-points, 4 steps) on 16 vCPUs (Intel Xeon).", "r²SCAN single point with band energies (20 atoms, 126 k-points, bands at 96 k-points): 25 s on 16 vCPUs (Intel Xeon).", "r²SCAN single point with density of states (20 atoms, 72 k-points, 576-point k-mesh for the density of states): 22 s on 16 vCPUs (Intel Xeon).", "r²SCAN+SOC single point with density of states (20 atoms, 72 k-points, 576-point k-mesh for the density of states): 83 s on 16 vCPUs (Intel Xeon).", "Together these used 60 vCPU-minutes."]}}